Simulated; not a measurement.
{"formula": "AgCuS", "space_group": "Cmcm", "property": "lattice thermal conductivity", "of": {"temperature_K": 300}, "method": {"name": "the phonons' Boltzmann equation with three-phonon, four-phonon and isotope scattering, and wave-like tunnelling between branches, on forces from r²SCAN", "program": "The DFT code, phono3py 4.13 and FourPhonon 1.3, with our own scripts for the force constants", "known_error": "In our tests near 300 K, some in PBEsol, crystals that were too anharmonic for this method or had imaginary modes came out at 0.3 to 4 times the measured value."}, "notes": ["Wavevectors q are in the reciprocal axes of the conventional cell. After ≡ comes the shortest equivalent one.", "The remaining notes are on the crystal's structure and ground state.", "r²SCAN puts Cu's and Ag's filled d levels too high, so such a compound's gap is typically 0.6 to 1.1 eV too narrow, and can close."], "caution": "Some of these results are doubtful; see the notes after them.", "values": {"conductivity_W_per_m_K": null}, "structure": {"cell": {"a": 3.93, "b": 6.767, "c": 8.273}, "sites": [["Ag", "4a", 0, 0, 0], ["Cu", "4c", 0, 0.4708, 0.25], ["S", "4c", 0, 0.8072, 0.25]], "relaxed_in": "r²SCAN", "starting_structure": "a measured one from the Crystallography Open Database"}, "measured": ["The measured thermal conductivity of the lattice is about 0.5 W/(m K), over a range that takes in superionic phases above 361 K, from 300 to 550 K (quoted by Guin and Biswas, Physical Chemistry Chemical Physics, 2015).", "Defects scatter too, so a real sample's value tends to lie below a perfect crystal's."], "ground_state": {"method": "r²SCAN", "program": "dft", "energy_above_hull_meV_per_atom": 17, "magnetic_order": "none"}, "notes_on_the_results": {"notes": ["The conductivity isn't settled, since at 300 K the calculated widths of its phonons are on average 10.9% of their frequencies, and we trust this perturbation theory only up to 8%. Without four-phonon scattering, whose calculated rates are unsure once they are so high, the mean width would be 7.0%. The fitted force constants give no imaginary phonon.", "The solution itself came to 0.87 W/(m K), as a mean over directions. That and the figures below may be far off, and count as no values. In our tests, crystals that were too anharmonic mostly came out at 0.4 to 0.9 times their measured conductivities, but CuI at 4 times. The force constants were fitted to the forces in 156 randomly displaced supercells, with Born charges found by perturbation theory with r²SCAN.", "By direction, the solution came to 0.78 W/(m K) along a, 0.84 along b and 1.00 along c.", "The heat capacity is 2.12 MJ/(m³ K). In displacements as large as classical thermal motion's, the cubic forces are 29% of the harmonic ones. The strongest bonds set that figure, which says little of a loosely held atom. Over all the modes, most of which carry little heat, the phonons' widths are on average 10.9% of their frequencies, and would be 7.0% without four-phonon scattering. Four-phonon collisions make 32% of the scattering of those that carry the heat.", "Half of the heat is carried by phonons below 44 cm⁻¹, and nine tenths below 281, in a spectrum that reaches 362 and whose widest gap runs from 167 to 232. Half is carried by free paths of over 1.7 nm, in modes that hold 5.5% of the heat capacity. Half is carried by phonons that are faster than 1.7 km/s, and half by those that live longer than 1.2 ps. These medians follow whichever modes still carry the heat, so more scattering can raise them.", "By frequency, in steps of 50 cm⁻¹ from zero, the shares of the heat are 51, 15, 16, 2, 1, 9 and 6%. By branch, counted from the lowest at each wavevector, the first 6 carry 15, 20, 14, 2, 6 and 2%, and the other 12 together 41%.", "These are the 8 modes with the largest shares of the heat on this mesh of 2,142 wavevectors, each with its number of equivalent wavevectors, its frequency, speed and lifetime, and their joint share: branch 3 at q = (0, 1/9, 0), ×2, 21 cm⁻¹, 3.6 km/s, 29 ps, 3.4%; branch 2 at q = (0, 1/9, 0), ×2, 10 cm⁻¹, 1.7 km/s, 82 ps, 2.2%; branch 3 at q = (0, 1/9, 1/7), ×4, 23 cm⁻¹, 3.0 km/s, 14 ps, 2.0%; branch 2 at q = (1/17, 0, 0), ×2, 9 cm⁻¹, 1.8 km/s, 64 ps, 1.7%; branch 3 at q = (1/17, 0, 0), ×2, 21 cm⁻¹, 3.8 km/s, 14 ps, 1.6%; branch 2 at q = (0, 1/9, 1/7), ×4, 16 cm⁻¹, 2.1 km/s, 19 ps, 1.4%; branch 2 at q = (1/17, 1/9, 0), ×4, 13 cm⁻¹, 1.7 km/s, 28 ps, 1.2%; branch 2 at q = (1/17, 1/9, 1/7), ×8, 18 cm⁻¹, 2.1 km/s, 10 ps, 1.2%. The modes nearest Γ also stand for the longer waves that the mesh misses, so their shares, and those of the lowest frequencies, depend on the mesh. The four-phonon rates are sampled at random, so the lifetime and share of a mode that is scattered mostly that way can be far off.", "It would be 46% higher without four-phonon scattering, the same with one isotope of each element, and 1% lower by relaxation times, which treat every collision as resisting the flow. Tunnelling between modes gives 17% of it, or 0.14 W/(m K), which is left out of the shares of the heat above. Our own correction for the longest sound waves, which phono3py's mesh samples poorly, gives 7% of the conductivity. In grains of 100 nm, whose walls scatter every phonon, it is 0.79 W/(m K), or 91% as much. That includes 0.15 W/(m K) of tunnelling, which was calculated again with the walls' scattering added to the modes' widths. Of the heat in those grains, tunnelling aside, half is carried below 65 cm⁻¹ and nine tenths below 286, and the lowest three branches carry 42%. With tunnelling, the conductivity within such a grain is 0.70 W/(m K) along a, 0.71 along b and 0.95 along c. Tunnelling isn't calculated again for the mean values without four-phonon scattering and with one isotope of each element, but is held at 0.14 W/(m K).", "By the fitted force constants, the lowest optical mode at Γ is 34 cm⁻¹, moving the atoms mostly along b, with 96% of its kinetic energy on Ag; and the lowest mode of the waves that double the cell, at the zone-boundary point q = (1, 0, 0) ≡ (0, 1, 0), is 20 cm⁻¹, moving the atoms mostly along b, with 94% of its kinetic energy on Ag. Under 40 cm⁻¹ the fit can be off by tens of cm⁻¹, and can hide a weak instability. A mode can be low because its atoms are heavy, so these shares needn't show which atom is held most loosely.", "At 300 K its phonons are strongly damped. Heat then also shifts their frequencies, which is left out, and can change the value by a third or more.", "A separate calculation of its harmonic spectrum, by frozen waves, found no imaginary mode at its own wavevectors.", "The remaining notes are on the crystal's structure and ground state.", "The crystal's relaxation began in space group Cmc2_1 with 6 atoms in the primitive cell, and ended within 0.03 Å of the higher symmetry of space group Cmcm."]}, "run_times": {"this_property": ["Drawing of randomly displaced supercells: 1 s on 4 vCPUs (Intel Xeon).", "r²SCAN single point, 148 runs: from 9 s (18 atoms, 63 k-points) to 48 s (30 atoms, 80 k-points) on 16 vCPUs (AMD EPYC), summing to 45 min.", "r²SCAN single point, 12 runs (18 atoms): from 22 s to 39 s (both of those: 48 k-points) on 4 vCPUs (AMD EPYC), summing to 5.9 min.", "r²SCAN DFPT permittivity and Born charges with their ground state (6 atoms, 384 k-points, further k-points of its own for the field's response): 49 s on 16 vCPUs (AMD EPYC).", "phono3py and FourPhonon, phonon Boltzmann transport with three-phonon scattering and randomly sampled four-phonon processes, after a fit of force constants to given forces (6 atoms, 2,142 three-phonon q-points): 4.6 min on 16 vCPUs (AMD EPYC).", "Together these used 14 vCPU-hours."]}}